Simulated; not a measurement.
{"formula": "CaMnO3", "space_group": "I4/mcm", "property": "orbital make-up of the electronic states", "method": {"name": "r²SCAN+U (U = 1.7 eV on Mn), with Löwdin's projections of the states", "program": "our DFT code", "known_error": "In our tests on eleven compounds of Cr to Ni, VASP's U, which acts on other orbitals than our DFT code's, gave the d states 1 to 9 points more of the valence edge, in one made the lowest empty state another band's, and moved the d states' centre up by up to 0.4 eV and the anion's p down by up to 0.6 in the five where those were compared, while another choice of orbitals often changes a share by 10 to 60% of itself."}, "notes": ["Our DFT code projects the states on free atoms' orbitals, made orthogonal by Löwdin's method, and our own script averages over energy, so counts and shares are approximate.", "A shell's centre is the mean energy of the middle 80% of its filled states, over all its element's atoms, and its marks are the means around their 10% and 90% points. Its count includes its share of the bonds, so a formally empty shell has one too.", "What a shell has below the lowest energy that is counted, as in the 2s bands of N, O and F, is left out, so its count can be short.", "Energies are from the valence-band top, and states are counted down to −12 eV. A shell may have gaps between its marks, so its centre is a mean and needn't be a level. Weight in a distant band can pull a mark far out, and the centre too.", "The U lowers the filled states of the shell that it acts on and raises the empty ones, so these figures depend on its size.", "The shares of the highest filled and the lowest empty state are means over any states that are degenerate with them. Those within 0.3 eV can differ, since a flatter band nearby can outweigh that state.", "The rest of the states lies in shells that aren't named, such as most elements' outer s, or in no orbital, as between the atoms. Most metals' empty p shells aren't projected on, so their neighbours' counts and shares take in part of that weight.", "The empty d shell of Ca is projected on for the shares, and not for the counts.", "The d shell of Ca is wide enough to take in part of the neighbours' states, so its weight in the filled states can be too high.", "The remaining notes are on the crystal's structure and ground state.", "In our tests on oxides, the gap in r²SCAN with a U missed measured ones by 0.5 eV on average, and was about as often too wide as too narrow.", "r²SCAN+U can choose the wrong magnetic order, or give one to a crystal that really has none."], "caution": "The crystal's structure or ground state is in some doubt; see the notes after the results.", "structure": {"cell": {"a": 5.216, "c": 7.57}, "sites": [["Ca", "4b", 0, 0.5, 0.25], ["Mn", "4c", 0, 0, 0], ["O", "4a", 0, 0, 0.25], ["O", "8h", 0.1959, 0.6959, 0]], "relaxed_in": "r²SCAN+U (U = 1.7 eV on Mn)", "starting_structure": "a calculated one from the Open Quantum Materials Database"}, "values": {"filled_shells": {"Mn 3d": {"electrons_per_atom": 4.8, "centre_eV": -4.07, "lower_mark_eV": -5.6, "upper_mark_eV": -1.0}, "O 2p": {"electrons_per_atom": 5.1, "centre_eV": -2.46, "lower_mark_eV": -5.3, "upper_mark_eV": -0.5}}, "shares_within_0.3_eV_of_the_valence_band_top_percent": {"O 2p": 92, "Mn 3d": 4, "Ca 3d": 3, "the rest": 1}, "shares_within_0.3_eV_of_the_conduction_band_bottom_percent": {"Mn 3d": 67, "O 2p": 23, "Ca 3d": 1, "the rest": 9}, "shares_of_the_highest_filled_state_percent": {"O 2p": 95, "Ca 3d": 2, "Mn 3d": 2}, "shares_of_the_lowest_empty_state_percent": {"Mn 3d": 70, "O 2p": 19, "Ca 3d": 1, "the rest": 10}}, "ground_state": {"method": "r²SCAN+U", "program": "our DFT code", "energy_above_hull_meV_per_atom": 27, "magnetic_order": "antiferromagnetic"}, "notes_on_the_results": {"notes": ["The remaining notes are on the crystal's structure and ground state.", "Another structure of this formula, one from the Materials Project in space group Pnma, lies 15 meV per atom below the crystal."]}, "run_times": {"this_property": ["Our DFT code, r²SCAN+U single point with density of states, 2 runs (20 atoms, 100 k-points, 968-point k-mesh for the density of states, spin-polarised): 35 to 38 s each on 16 vCPUs (AMD EPYC).", "Of these, the runs added for the analysis of the shells (methods run: r²SCAN+U) used 10 vCPU-minutes.", "Of these, the runs added for the analysis of the band edges (methods run: r²SCAN+U) used 9.3 vCPU-minutes.", "A calculation may also rest on runs that weren't added for it."]}}